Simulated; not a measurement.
{"formula": "BaSr2Te3", "space_group": "Immm", "property": "large polarons", "method": {"name": "r²SCAN+rVV10, by Fröhlich's model and Feynman's solution of it, from the band masses, the Born charges and the vibrations at Γ, with the response to a field in r²SCAN", "program": "dft", "known_error": "In our tests on six simple semiconductors and halides, the electrons' coupling lay within 20% of the value that follows from measurements in five (listed by Devreese, arXiv:cond-mat/0004497) and was half of it in CuCl (whose measured phonon we took from memory), and holes, edges of d or f bands and compounds of Pb, Bi or Po weren't tested."}, "notes": ["Spin–orbit coupling is left out. Where an edge is made of the levels of Te, other than s levels, it can change that carrier's mass severalfold, and the other values change with the mass.", "Masses are in electron masses, at the polar phonons' energy from each band edge, and α is the Fröhlich coupling. The model leaves out short-range forces, which can trap a carrier whatever its α.", "Here k is in the reciprocal vectors of the cell that is given.", "The remaining notes are on the crystal's structure and ground state.", "The gap in r²SCAN+rVV10 is typically 20 to 30% too narrow, by our tests.", "With spin–orbit coupling a gap in r²SCAN+rVV10 is usually too narrow, so it needn't be nearer the real one than the gap without."], "caution": "Some of these results are doubtful; see the notes after them.", "structure": {"cell": {"a": 4.791, "b": 6.804, "c": 14.397}, "sites": [["Ba", "2a", 0, 0, 0], ["Sr", "4i", 0, 0, 0.3342], ["Te", "2d", 0.5, 0, 0.5], ["Te", "4j", 0.5, 0, 0.1739]], "relaxed_in": "r²SCAN+rVV10", "starting_structure": "a calculated one from the Alexandria database"}, "values": {"electron_frohlich_coupling": null, "electron_polaron_binding_meV": null, "electron_polaron_mass_m_e": null, "hole_frohlich_coupling": 1.8, "hole_polaron_binding_meV": 35, "hole_polaron_mass_m_e": 0.79, "mean_longitudinal_polar_phonon_meV": 19}, "ground_state": {"method": "r²SCAN+rVV10", "program": "dft", "energy_above_hull_meV_per_atom": 12, "magnetic_order": "none"}, "notes_on_the_results": {"notes": ["ε∞ is 5.38 and ε₀ is 10.7, and 1/ε∞ − 1/ε₀, as a mean over directions, is 0.0926. The longitudinal polar modes that screen most lie at about 20 meV.", "Electrons, at the zone-boundary point k = (0, 0, 1): the conductivity mass is 0.36, and α uses ⟨√m⟩² = 0.40. Summed over the polar modes, α is 1.57, and with a mean phonon of 19 meV the length √(ħ/2mω) is 22.3 Å. The polaron is bound by 30.7 meV, and its mass is 0.50. With the band's anisotropy, the coupling is taken to add to the polaron's mass as α = 1.78 would in a round band. By direction and band, the masses run from about 0.26 to 1.2 or more, so one mass stands for them only roughly. None of these numbers for the electrons counts as a value, since in r²SCAN+rVV10 another valley at the zone-boundary point k = (0.5, 0, 0.5), or a flat stretch of the band, lies within 0.05 eV of their edge, and the model leaves that out.", "Holes, at Γ: the conductivity mass is 0.56, and α uses ⟨√m⟩² = 0.53, over 3 bands. Summed over the polar modes, α is 1.80, and with a mean phonon of 19 meV the length √(ħ/2mω) is 19.3 Å. The polaron is bound by 35.4 meV, and its mass is 0.79. The bands' mixing, which is left out, would make the polaron heavier. By direction and band, the masses run from about 0.19 to 1.1 or more, so one mass stands for them only roughly.", "The remaining notes are on the crystal's structure and ground state.", "Another structure of this formula, one from OQMD in space group P-3m1, lies 6 meV per atom below the crystal."]}, "run_times": {"this_property": ["r²SCAN+rVV10 finite-difference Γ-point phonons with their ground state (6 atoms, 64 k-points): 17 s on 16 vCPUs (AMD EPYC).", "r²SCAN DFPT permittivity and Born charges with their ground state (6 atoms, 64 k-points, further k-points of its own for the field's response): 18 s on 16 vCPUs (AMD EPYC).", "r²SCAN+rVV10 single point with band energies, 4 runs (6 atoms, 48 k-points): from 13 s (bands at 5 k-points) to 20 s (bands at 56 k-points) on 4 vCPUs (Intel Xeon), summing to 69 s.", "Together these used 14 vCPU-minutes."]}}